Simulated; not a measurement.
{"formula": "Bi2InGaO6", "space_group": "P2_1/c", "property": "band gap under pressure", "method": {"name": "r²SCAN, from cells of slightly less and more volume with the shape and atoms relaxed, at 0 K", "program": "dft", "known_error": "In our tests of r²SCAN on nine mostly stiff crystals without moments, the gap's dE/d ln V was on average 1.0 eV from the measured one and its dE/dP 7 meV per GPa, though a soft crystal's error per GPa can be many times that."}, "notes": ["The slopes leave out spin–orbit coupling, which can change them.", "The remaining notes are on the crystal's structure and ground state.", "With spin–orbit coupling a gap in r²SCAN is usually too narrow, so it needn't be nearer the real one than the gap without."], "caution": "Some of these results are doubtful; see the notes after them.", "structure": {"cell": {"a": 5.47, "b": 5.849, "c": 9.618, "beta": 124.33}, "sites": [["Bi", "4e", 0.2329, 0.0464, 0.7425], ["In", "2a", 0, 0, 0], ["Ga", "2d", 0.5, 0, 0.5], ["O", "4e", 0.147, 0.1778, 0.4576], ["O", "4e", 0.2651, 0.7084, 0.4424], ["O", "4e", 0.3716, 0.0378, 0.2612]], "relaxed_in": "r²SCAN", "starting_structure": "a calculated one from the Alexandria database"}, "values": {"gap_slope_with_pressure_meV_per_GPa": null, "gap_slope_with_log_volume_eV": null, "least_direct_gap_slope_with_log_volume_eV": null, "hydrostatic_bulk_modulus_GPa": null}, "ground_state": {"method": "r²SCAN", "program": "dft", "energy_above_hull_meV_per_atom": 68, "band_gap_eV": 3.32, "band_gap_with_spin_orbit_eV": 2.82, "magnetic_order": "none"}, "notes_on_the_results": {"notes": ["Under pressure the structure rearranges, with atoms moving by up to 0.13 Å, so the numbers that follow may be far off, and don't count as results. With 2% less and more volume (steps of 0.02 in ln V), and the shape and atoms relaxed, the pressure changes by +3.53 and −1.96 GPa, which is a bulk modulus of 137 GPa. Each 1% of volume changes a by 0.20%, b by 0.47% and c by 0.37%, and the angles too. The r²SCAN gap changes by +39 meV when squeezed and by +10 meV when stretched. Those make no single slope. The squeezed side alone gives a dE/d ln V of −1.97 eV and the stretched side 0.50, and neither counts as a result. The least direct gap changes by +46 meV when squeezed and by +37 meV when stretched. Those make no single slope. The squeezed side alone gives a dE/d ln V of −2.32 eV and the stretched side 1.86, and neither counts as a result.", "The remaining notes are on the crystal's structure and ground state.", "Without spin–orbit coupling, a wide gap in r²SCAN of an oxide of Bi is typically within about 10% of the measured edge of absorption."]}, "run_times": {"this_property": ["r²SCAN relaxation in a fixed cell, 9 runs (20 atoms, 150 k-points): from 23 s (5 steps) to 37 s (7 steps) on 16 vCPUs (AMD EPYC), summing to 4.5 min.", "r²SCAN single point with band energies, 3 runs (20 atoms, 36 k-points, bands at 60 k-points): 10 s each on 16 vCPUs (AMD EPYC), summing to 30 s.", "Together these used 81 vCPU-minutes."]}}